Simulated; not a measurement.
{"formula": "Al2GeSe", "space_group": "I-42d", "property": "point defect", "of": {"defect": "Se on Al's site"}, "method": {"name": "HSE06 supercell at one k-point, with the atoms held where r²SCAN left them after a search in PBEsol, and corrected for its size", "program": "VASP 6.6.1, with our DFT code for the band gap and the permittivities, and pydefect 0.10.1 for the correction", "known_error": "This sort of defect wasn't checked systematically, but donors' levels deeper than 0.1 eV were 0.3 eV from measured ones on average, and anion vacancies' 0.5 eV."}, "notes": ["Charges from +3 to −1 were calculated, in a supercell of 48 atoms whose images lie 10.7 Å apart. There, at one mean-value k-point, away from Γ, VASP relaxed 24 defect structures with PBEsol, and then, with r²SCAN, the best at each charge that the defect held. A relaxation stops, often at its first step in the second functional, once it is predicted to gain under 4 meV more in the first or 8 meV in the second, and that gain is counted. One that runs out of steps may have up to 50 meV left. The size correction (after Kumagai and Oba) uses a static permittivity of 12.1 to 12.4 by axis.", "VASP then ran HSE06 on six of the defect's structures and on the perfect cell, with the atoms held. Those are the states that were stable in r²SCAN or might become so, and the hybrid hasn't tested any other charge. The valence-band top is the perfect cell's highest level, moved by r²SCAN's step from its k-point to the true top, and the gap of 1.8 eV is HSE06's by our DFT code.", "Only the nearest neighbours are listed, so longer bonds may be left out.", "The remaining notes are on the crystal's structure and ground state.", "The gap in r²SCAN is typically 20 to 30% too narrow, by our tests."], "structure": {"cell": {"a": 5.723, "c": 11.576}, "sites": [["Al", "8d", 0.2317, 0.25, 0.125], ["Ge", "4a", 0, 0, 0], ["Se", "4b", 0, 0, 0.5]], "relaxed_in": "r²SCAN", "starting_structure": "a calculated one from the Alexandria database"}, "values": {"host_band_gap_eV": 1.81, "stable_charges": [1, 0, -1], "transition_levels": [{"charges": "+1/0", "above_valence_band_eV": 0.3, "below_conduction_band_eV": 1.51}, {"charges": "0/-1", "above_valence_band_eV": 0.79, "below_conduction_band_eV": 1.02}]}, "ground_state": {"method": "r²SCAN", "program": "our DFT code", "energy_above_hull_meV_per_atom": 13, "magnetic_order": "none"}, "notes_on_the_results": {"notes": ["As the Fermi level rises through the gap, the defect's charge goes from +1 to 0, then −1. (+1/0) lies 0.30 eV above the valence-band top and 1.51 eV below the conduction-band bottom. (0/−1) lies 0.79 eV above the valence-band top and 1.02 eV below the conduction-band bottom.", "Counting from the valence-band top, the study from r²SCAN's energies, in the same gap, has (+1/0) at 0.39 eV; (0/−1) at 0.85 eV. Not all of that study's levels are settled.", "At a charge of +1, it has 2 Ge at 2.41 Å and 1 Se at 2.89 Å, where Al had 2 Ge at 2.43 Å and 2 Se at 2.55 Å (of which 1 Se is now 3.62 Å away), and lies 1.1 Å off the site. At a charge of 0, with one unpaired electron and 41% of the atoms' spin on one Se, it has 2 Ge at 2.42 Å, where Al had 2 Ge at 2.43 Å and 2 Se at 2.55 Å (of which 2 Se are now 3.00 to 3.57 Å away), and lies 1.1 Å off the site. At a charge of −1, it has 2 Ge at 2.42 Å, where Al had 2 Ge at 2.43 Å and 2 Se at 2.55 Å (of which 2 Se are now 3.09 to 3.45 Å away), and lies 0.9 Å off the site."]}, "run_times": {"this_property": ["Our DFT code, r²SCAN single point (8 atoms, 75 k-points): 6 s on 4 vCPUs (AMD EPYC).", "Our DFT code, HSE06 single point with band energies (8 atoms, 75 k-points, bands at 6 k-points): 67 s on 16 vCPUs (AMD EPYC).", "Our DFT code, r²SCAN single point with band energies (8 atoms, 5×5×5 k-mesh, bands at 4 k-points): 7 s on 4 vCPUs (AMD EPYC).", "Our DFT code, r²SCAN DFPT Γ-point phonons, permittivity and Born charges with their ground state (8 atoms, 75 k-points, further k-points of its own for the field's response): 32 s on 16 vCPUs (AMD EPYC).", "pydefect, finite-size charge corrections, 32 runs: 2 to 3 s each on 4 vCPUs, summing to 75 s.", "Its runs, timed or not, include those on the perfect crystal, and the semilocal search for the defect's structures."]}}